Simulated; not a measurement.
{"formula": "Sr2CeO4", "space_group": "Pbam", "property": "refractive index and optical absorption", "method": {"name": "r²SCAN by independent particles, moved to HSE06's gap, without excitons, local fields, phonons or spin–orbit coupling", "program": "dft", "known_error": "In our tests on 54 crystals with direct gaps over 1.2 eV, it missed the refractive index measured below the gap by 3% on average, while Abbe numbers were about a quarter too high, and absorption near the edge was often only half the measured."}, "notes": ["r²SCAN misplaces the f levels of Ce, so the transitions from or to them are unreliable.", "The onsets share the error of HSE06's gap. In our three tests on gaps that end in an empty f level, HSE06 without spin–orbit coupling lay 0 to 1.1 eV above the measured optical gap.", "Coordinates of k are in the reciprocal axes of the conventional cell.", "The remaining notes are on the crystal's structure and ground state.", "The gap in r²SCAN is typically 20 to 30% too narrow, by our tests."], "caution": "Some of these results are doubtful; see the notes after them.", "structure": {"cell": {"a": 6.118, "b": 10.336, "c": 3.617}, "sites": [["Sr", "4g", 0.0637, 0.3207, 0], ["Ce", "2b", 0, 0, 0.5], ["O", "4g", 0.2267, 0.0431, 0], ["O", "4h", 0.1434, 0.8058, 0.5]], "relaxed_in": "r²SCAN", "starting_structure": "a calculated one from the Materials Project"}, "values": {"refractive_index_at_long_wavelengths": 1.93, "electronic_permittivity": 3.73, "refractive_index_at_589_nm": 1.98, "refractive_index_at_589_nm_by_polarisation": {"along a": 1.94, "along b": 1.99, "along c": 1.99}, "birefringence_at_long_wavelengths": 0.045, "birefringence_at_589_nm": 0.053, "abbe_number": 29, "onset_of_direct_absorption_at_1_per_μm_eV": 4.28, "onset_above_band_gap_eV": 0.1, "onset_of_direct_absorption_at_10_per_μm_eV": 4.9, "direct_absorption_at_589_nm_per_μm": 0, "efficiency_of_an_ideal_solar_cell_0.5_μm_thick_by_direct_absorption_percent": 0.0}, "ground_state": {"method": "r²SCAN", "program": "dft", "energy_above_hull_meV_per_atom": 0, "magnetic_order": "none"}, "notes_on_the_results": {"notes": ["Every transition is moved up by 1.62 eV, which makes the least direct gap 4.27 eV, as in HSE06. The band gap in HSE06 is 4.18 eV, and without phonons nothing is absorbed between the two.", "The transition across r²SCAN's least direct gap, at the zone-boundary point k = (0, 0, 0.5), is forbidden or nearly so: its Kane energy 2|p|²/m is under 0.01 eV. The first transition at that point whose mean Kane energy is 1 eV or more lies 1.54 eV higher.", "Some polarisation reaches 1 per μm at 4.27 eV, and at 4.41 eV all of them do, a spread of 0.14 eV. By axis, it is first reached at 4.28 eV along a, 4.27 eV along b and 4.41 eV along c.", "Up to 11 eV, the mean ε₂, smoothed, has peaks of 0.53 at 4.5 eV, 3.2 at 5.6 eV, 2.9 at 7.3 eV and 4.4 at 9.6 eV.", "Spin–orbit coupling, which is left out, narrows the least direct gap by 0.18 eV, and may move the onsets by as much."]}, "run_times": {"this_property": ["HSE06 single point with band energies (14 atoms, 48 k-points, bands at 2 k-points): 46 s on 16 vCPUs (AMD EPYC).", "r²SCAN single point with independent-particle optics, 2 runs (14 atoms, 72 k-points): 19 s (1 k-point for the optics, 68 empty bands) and 3.5 min (91 empty bands) on 4 vCPUs (AMD EPYC).", "Together these used 28 vCPU-minutes."]}}